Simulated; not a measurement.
{"formula": "CaWO4", "space_group": "I4_1/a", "property": "the elastic constants, and the bulk, shear and Young's moduli, in HSE06+D3", "method": {"name": "small strains in HSE06, starting from the crystal as relaxed in HSE06+D3", "program": "dft", "run_in": "HSE06+D3", "as_run": ["The DFT code strained the relaxed crystal in HSE06+D3. Its stresses are corrected for a coarse k-mesh by runs of r²SCAN+rVV10."], "in_general": "The crystal is relaxed in HSE06, with D3 dispersion if its ground state is in HSE06+D3 or has layers, chains or molecules, and strained slightly along each independent direction, in its magnetic order. Each cell's atoms are relaxed on a coarse k-mesh, and r²SCAN's change of stress on a fine one corrects for that, except in magnetic, correlated or nearly gapless insulators. The moduli are Hill's means at 0 K. The DFT code relaxes the crystal and each strained cell's atoms, and gives the stresses. Our own scripts combine them and fit the constants."}, "notes": ["The DFT code strained the relaxed crystal in HSE06+D3. Its stresses are corrected for a coarse k-mesh by runs of r²SCAN+rVV10."], "values": {"bulk_modulus_in_HSE06+D3_in_GPa": 86, "shear_modulus_in_HSE06+D3_in_GPa": 38, "Young's_modulus_in_HSE06+D3_in_GPa": 99}, "structure": {"origin_choice": 2, "cell": {"a": 5.201, "c": 11.228}, "sites": [["Ca", "4a", 0, 0.25, 0.125], ["W", "4b", 0, 0.25, 0.625], ["O", "16f", 0.155, 0.0089, 0.7113]], "relaxed_in": "HSE06+D3", "starting_structure": "a measured one from the Crystallography Open Database"}, "notes_on_the_results": {"notes": ["Elastic constants in GPa (atoms relaxed under strains of about 1%, x along a and y in the plane of a and b): C₁₁ = 159, C₁₂ = 71.2, C₁₃ = 46.8, C₃₃ = 137, C₄₄ = 34.1, C₆₆ = 41.6, C₁₆ = −22.9.", "A polycrystal, by Hill's mean: bulk modulus 86.4 GPa, shear modulus 38.0 GPa, Young's modulus 99.5 GPa, Poisson's ratio 0.31.", "Held at the hybrid's lattice and not its own, and with its atoms relaxed, r²SCAN+rVV10 gives a bulk modulus of 93.7 GPa and a shear modulus of 39.7 GPa."]}, "run_times": {"this_calculation": ["r²SCAN+rVV10 relaxation in a fixed cell for the elastic constants, 5 runs (12 atoms, 128 k-points): from 21 s (5 steps) to 83 s (6 steps) on 16 vCPUs (Intel Xeon), summing to 3.9 min.", "HSE06+D3 relaxation in a fixed cell for the elastic constants, 4 runs (12 atoms, 3×3×3 k-mesh): from 45 s (5 steps) to 98 s (3 steps) on 16 vCPUs (Intel Xeon), summing to 5.2 min.", "r²SCAN+rVV10 single point for the elastic constants, 6 runs (12 atoms): from 6 s to 23 s (both of those: 3×3×3 k-mesh) on 4 vCPUs, summing to 80 s.", "r²SCAN+rVV10 single point for the elastic constants, 2 runs (12 atoms, 128 k-points): 4 to 10 s each on 16 vCPUs (Intel Xeon).", "Together these used 2.6 vCPU-hours."]}}